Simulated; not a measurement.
{"property": "hyperfine couplings of a paramagnetic defect, as ESR and ENDOR would see them", "host": "silicon", "formula": "Si", "defect": "Bi on a site of Si next to an interstitial Si", "symbol": "Bi_Si–Si_i", "charge": 0, "spin_S": "1/2", "method": "Every coupling is calculated by DFT, and not measured, in the plane-wave PAW program VASP 6.6.1 (a patched build), with the tensors as in Szász, Hornos, Marsman and Gali (Phys. Rev. B 88, 075202). Each is under its method's name: the screened hybrid HSE06; DD-PBE0, an unscreened hybrid with a share of 1/ε∞ = 0.089 of exact exchange (with ε∞ from HSE06 in our DFT code); the meta-GGA r²SCAN; or the GGA PBEsol. With less exact exchange a trapped carrier tends to spread further. The cell has 216 sites, on r²SCAN's lattice from our DFT code, with the Γ point alone, a cutoff of 400 eV and the PAW files Bi_d and Si_GW. The starting structure and the spin came from an earlier search over sites, shapes and spins, in r²SCAN and HSE06 in our DFT code. HSE06 relaxed it at that spin, aiming at forces under 0.05 eV/Å. Each method was then made self-consistent at that one structure and spin, from HSE06's orbitals. To show the one k-point's error, which is probably smaller in the hybrids, PBEsol was also run on a 2×2×2 Monkhorst–Pack mesh. It leaves out the frozen core's polarisation at Bi and Si. No quadrupole coupling is given for Bi, as the field gradient there depends too much on the PAW file or on spin–orbit coupling. The calculation is scalar-relativistic, with no spin–orbit coupling, and so has no g shift and no orbital term. It has no vibrations either. Nuclear spins, moments and abundances are from EasySpin's table, after Stone (IAEA INDC(NDS)-0658 and 0650).", "lab_check": "For nuclei other than transition-metal guests' own, the method passed its check against 73 measured couplings of 45 centres: HSE06's median error in a coupling's size was 7%, with 65 within 30%. DD-PBE0's was 7%, r²SCAN's 10% and PBEsol's 19%. HSE06's median error in 16 measured quadrupole couplings' sizes was 8%, and 58 of 71 centres had the point group of their source's model. Signs weren't checked, and many of the measured values were read from abstracts or from others' tables. Another 8 measured centres have no finished calculation.", "known_error": "In tests in HSE06 on a few centres, the largest coupling of the atom with the most spin changed by up to 7% in a cell twice as large (5 centres, in SiC, AlN, Si₃N₄ and HfO₂), by up to 3% with a higher cutoff and finer grids (9 centres), and by under 1% when relaxed further (10). In the first two of those tests, weaker couplings changed by up to 11% and 6%. All of those were at the Γ point. For five more centres in smaller cells of InGaZnO₄, In₂O₃ and ZnO, three of them at a mean-value point, the higher cutoff and finer grids changed none by over 4%. In narrower gaps the spin reaches further, and the errors are larger: for Se⁺ in Si, in PBEsol, 512 sites on a mesh changed the nearest Si's coupling by about 20%, and a weaker one by over a factor of two. Each PAW file was tested on a few small radicals or free ions, against all-electron X2C in PySCF in the same functional, with the coupling's operator by our own code. Each isotope below has VASP's error in a for the worst test with s-like spin, and for the worst with pure p or d spin, whose a comes from polarisation alone, where there was such a test. Those errors are percentages of the all-electron HSE06 value, and a positive one lies on the side away from zero. With p or d spin, much of r²SCAN's and PBEsol's difference from HSE06 in a is this error in the core's treatment, so b and the atoms' spins compare the functionals more fairly. The field gradients weren't tested in that way. Quadrupole couplings of B, Zn, Ga, Ge and In may be somewhat off. Searching 61 defects again, with three times the random moves, found a lower state at 7 of their 183 stable charges (4%).", "definitions": "Couplings are for H = S·A·I, with the state's whole spin S, and include the sign of the isotope's magnetic moment. The isotropic part a is the contact term. The axial part b is half of the dipolar principal value of largest size, so an axial tensor has a + 2b along its axis and a − b across it. At g = 2, 28.0 MHz splits a line by 1 mT. Vzz is the electric field gradient's principal value of largest size, and η is |Vxx − Vyy|/|Vzz|. In the methods other than HSE06, b and Vzz are from the principal values whose axes lie nearest to HSE06's. An atom's spin is the net spin, in electrons, of all the space that is nearer to it than to any other atom, so a vacancy's is shared among its neighbours. The parts by angular momentum are those within its PAW sphere, which misses much of a diffuse orbital and can take in some of a neighbour's. Places are in Å from the defect's middle. They and the axes are in the Cartesian frame of the primitive cell below. A small v is a vacancy.", "structure_in_HSE06": {"in_words": "One Si lies between the sites, with 3 Si at 2.29 to 2.34 Å and 1 Bi at 2.53 Å. One Bi lies between the sites, with 9 Si at 2.53 to 3.24 Å. One Si lies between the sites, with 4 Si at 2.29 to 2.45 Å and 1 Bi at 3.06 Å. A 4-fold site of Si is empty, 1.28 Å from the Si, 1.43 Å from the Bi and 3.63 Å from the Si. A 4-fold site of Si is empty, 2.66 Å from the Si, 1.76 Å from the Bi and 1.32 Å from the Si. The two empty sites are 2.36 Å apart. Of the host's other atoms, these have drawn apart: Si–Si from 2.36 to 3.43 Å. A host's atom between the sites, with an empty site beside it, has sometimes just swung aside, with its bonds whole.", "atoms_as_element_x_y_z_spin": ["Si -0.32 -0.32 1.72 0.01", "Bi -0.74 -0.74 -0.74 0.40", "Si 1.41 1.41 -1.00 0.06", "Si 1.31 1.31 1.29 0.00", "Si -2.32 0.63 2.30 0.02", "Si 0.63 -2.32 2.30 0.02", "Si -0.71 2.01 -2.06 0.02", "Si 2.01 -0.71 -2.06 0.02", "Si 3.13 3.13 -0.97 0.00", "Si -2.54 -2.54 -0.90 0.01", "Si 1.99 -0.94 3.63 0.01", "Si -0.94 1.99 3.63 0.01", "Si -3.65 -0.87 -2.13 0.02", "Si -0.87 -3.65 -2.13 0.02", "Si 0.55 -2.14 -3.36 0.03", "Si -2.14 0.55 -3.36 0.03"]}, "spin_on_all_atoms_by_element": {"HSE06": {"Bi": 0.4, "Si": 0.6}, "DD-PBE0": {"Bi": 0.35, "Si": 0.65}, "r²SCAN": {"Bi": 0.38, "Si": 0.62}, "PBEsol": {"Bi": 0.3, "Si": 0.7}, "PBEsol on the mesh": {"Bi": 0.31, "Si": 0.69}}, "isotopes": {"²⁰⁹Bi": {"I": "9/2", "γ/2π_MHz/T": 6.962, "Q_barn": -0.516, "natural_abundance_percent": 100.0, "tests_on_radicals": {"with s-like spin": {"all_electron_a_in_HSE06_MHz": 4787, "VASP's_error_percent": {"HSE06": 11, "r²SCAN": 16, "PBEsol": 15}}, "with pure p spin": {"all_electron_a_in_HSE06_MHz": -1416, "VASP's_error_percent": {"HSE06": 11, "r²SCAN": 11, "PBEsol": 9}}, "VASP's_error_in_b_in_HSE06_percent": 3}}, "²⁹Si": {"I": "1/2", "γ/2π_MHz/T": -8.465, "natural_abundance_percent": 4.6832, "tests_on_radicals": {"with s-like spin": {"all_electron_a_in_HSE06_MHz": -416, "VASP's_error_percent": {"HSE06": 1, "r²SCAN": -5, "PBEsol": 2}}, "with pure p spin": {"all_electron_a_in_HSE06_MHz": -145, "VASP's_error_percent": {"HSE06": 3, "r²SCAN": -15, "PBEsol": 8}}, "VASP's_error_in_b_in_HSE06_percent": -1}}}, "about_the_shells": "No symmetry was imposed on the runs. The approximate point group has those of the crystal's operations that keep the nearby atoms within 0.07 Å (0.2 Å in a flexible network, if its bonds match), and the main spins and their couplings within 15%, in HSE06 or on a mesh if one was run. Spins and tensors are averaged over it, since the supercell and its k-point often have less symmetry than the defect. Where they split like nuclei by more than that, the group found is too low. A shell is the nuclei of one element that lie about as far from the defect's middle and whose principal values match within about 5% of the largest, by symmetry or by chance. Its values are their mean, and its place, neighbours and axis are those of one of them. Only the defect's own atoms, those with the most spin and the most strongly coupled are given, and none that lies nearly as close to the defect's image in the next cell. The values are for one frozen structure, whose spin can be gathered on fewer atoms than ESR finds. A real centre that hops or tunnels between like distortions shows their average, and one on another of the host's sites may differ.", "approximate_point_group": "Cs", "shells": [{"nucleus": "²⁰⁹Bi", "count": 1, "role": "the defect's own and the one with the most spin in HSE06", "place_Å": "-0.74 -0.74 -0.74", "neighbours": "5 Si at 2.53 to 3.06 Å", "spin_on_each_atom": {"HSE06": 0.396, "DD-PBE0": 0.348, "r²SCAN": 0.381, "PBEsol": 0.297, "PBEsol on the mesh": 0.308}, "spin_in_its_sphere_in_HSE06": {"s": 0.002, "p": 0.245}, "isotropic_a_MHz": {"HSE06": -764, "DD-PBE0": -595, "r²SCAN": -1043, "PBEsol": -396, "PBEsol on the mesh": -401}, "axial_b_MHz": {"HSE06": 450, "DD-PBE0": 402, "r²SCAN": 440, "PBEsol": 347, "PBEsol on the mesh": 360}, "principal_values_in_HSE06_MHz": [-1220, -1210, 136], "axis_of_b_in_HSE06": "0.71 -0.71 0.00"}, {"nucleus": "²⁹Si", "count": 1, "role": "the defect's own", "place_Å": "1.41 1.41 -1.00", "from_the_nearest_atom_with_the_most_spin_Å": 3.06, "neighbours": "4 Si at 2.29 to 2.45 Å and 1 Bi at 3.06 Å", "spin_on_each_atom": {"HSE06": 0.056, "DD-PBE0": 0.054, "r²SCAN": 0.06, "PBEsol": 0.048, "PBEsol on the mesh": 0.056}, "spin_in_its_sphere_in_HSE06": {"s": 0.002, "p": 0.023}, "isotropic_a_MHz": {"HSE06": -11.5, "DD-PBE0": -8.7, "r²SCAN": -20.6, "PBEsol": -7.47, "PBEsol on the mesh": -7.83}, "axial_b_MHz": {"HSE06": -7.51, "DD-PBE0": -7.15, "r²SCAN": -8.03, "PBEsol": -6.15, "PBEsol on the mesh": -7.31}, "principal_values_in_HSE06_MHz": [-26.6, -4.11, -3.94], "axis_of_b_in_HSE06": "0.71 -0.71 0.00"}, {"nucleus": "²⁹Si", "count": 1, "role": "the defect's own", "place_Å": "-0.32 -0.32 1.72", "from_the_nearest_atom_with_the_most_spin_Å": 2.53, "neighbours": "3 Si at 2.29 to 2.34 Å and 1 Bi at 2.53 Å", "spin_on_each_atom": {"HSE06": 0.006, "DD-PBE0": 0.007, "r²SCAN": 0.004, "PBEsol": 0.009, "PBEsol on the mesh": 0.011}, "spin_in_its_sphere_in_HSE06": {"s": -0.001, "p": -0.002, "d": 0.002}, "isotropic_a_MHz": {"HSE06": 7.81, "DD-PBE0": 5.59, "r²SCAN": 4.63, "PBEsol": 3.68, "PBEsol on the mesh": 3.28}, "axial_b_MHz": {"HSE06": -1.29, "DD-PBE0": -1.14, "r²SCAN": -1.34, "PBEsol": -1.03, "PBEsol on the mesh": -1.4}, "principal_values_in_HSE06_MHz": [10.3, 7.9, 5.23]}, {"nucleus": "²⁹Si", "count": 2, "place_Å": "0.55 -2.14 -3.36", "from_the_nearest_atom_with_the_most_spin_Å": 3.24, "neighbours": "4 Si at 2.35 to 2.43 Å", "spin_on_each_atom": {"HSE06": 0.027, "DD-PBE0": 0.027, "r²SCAN": 0.028, "PBEsol": 0.028, "PBEsol on the mesh": 0.028}, "spin_in_its_sphere_in_HSE06": {"s": 0.008, "p": 0.005, "d": 0.001}, "isotropic_a_MHz": {"HSE06": -78.1, "DD-PBE0": -79.4, "r²SCAN": -83.3, "PBEsol": -79.3, "PBEsol on the mesh": -80.4}, "axial_b_MHz": {"HSE06": -1.62, "DD-PBE0": -1.56, "r²SCAN": -1.61, "PBEsol": -1.54, "PBEsol on the mesh": -1.51}, "principal_values_in_HSE06_MHz": [-81.4, -77.0, -76.1], "axis_of_b_in_HSE06": "0.44 0.38 0.81"}, {"nucleus": "²⁹Si", "count": 2, "place_Å": "0.51 3.35 -3.53", "from_the_nearest_atom_with_the_most_spin_Å": 5.11, "neighbours": "4 Si at 2.32 to 2.37 Å", "spin_on_each_atom": {"HSE06": 0.027, "DD-PBE0": 0.025, "r²SCAN": 0.028, "PBEsol": 0.023, "PBEsol on the mesh": 0.025}, "spin_in_its_sphere_in_HSE06": {"s": 0.005, "p": 0.009}, "isotropic_a_MHz": {"HSE06": -43.2, "DD-PBE0": -41.9, "r²SCAN": -45.3, "PBEsol": -40.3, "PBEsol on the mesh": -38.6}, "axial_b_MHz": {"HSE06": -3.03, "DD-PBE0": -2.78, "r²SCAN": -3.04, "PBEsol": -2.4, "PBEsol on the mesh": -2.77}, "principal_values_in_HSE06_MHz": [-49.3, -40.3, -40.1], "axis_of_b_in_HSE06": "0.59 0.56 -0.58"}, {"nucleus": "²⁹Si", "count": 2, "place_Å": "-2.32 0.63 2.30", "from_the_nearest_atom_with_the_most_spin_Å": 3.69, "neighbours": "4 Si at 2.29 to 2.36 Å", "spin_on_each_atom": {"HSE06": 0.018, "DD-PBE0": 0.018, "r²SCAN": 0.018, "PBEsol": 0.018, "PBEsol on the mesh": 0.021}, "spin_in_its_sphere_in_HSE06": {"s": 0.004, "p": 0.005, "d": 0.001}, "isotropic_a_MHz": {"HSE06": -34.2, "DD-PBE0": -33.7, "r²SCAN": -35.1, "PBEsol": -33.6, "PBEsol on the mesh": -31.1}, "axial_b_MHz": {"HSE06": -1.64, "DD-PBE0": -1.55, "r²SCAN": -1.59, "PBEsol": -1.46, "PBEsol on the mesh": -2.0}, "principal_values_in_HSE06_MHz": [-37.4, -32.9, -32.2], "axis_of_b_in_HSE06": "-0.51 0.39 0.77"}, {"nucleus": "²⁹Si", "count": 2, "place_Å": "-2.22 -5.00 -3.47", "from_the_nearest_atom_with_the_most_spin_Å": 5.27, "neighbours": "4 Si at 2.33 to 2.37 Å", "spin_on_each_atom": {"HSE06": 0.015, "DD-PBE0": 0.014, "r²SCAN": 0.015, "PBEsol": 0.013, "PBEsol on the mesh": 0.014}, "spin_in_its_sphere_in_HSE06": {"s": 0.003, "p": 0.005}, "isotropic_a_MHz": {"HSE06": -22.5, "DD-PBE0": -22.3, "r²SCAN": -23.2, "PBEsol": -22.7, "PBEsol on the mesh": -18.8}, "axial_b_MHz": {"HSE06": -1.54, "DD-PBE0": -1.4, "r²SCAN": -1.57, "PBEsol": -1.2, "PBEsol on the mesh": -1.46}, "principal_values_in_HSE06_MHz": [-25.5, -21.0, -20.8], "axis_of_b_in_HSE06": "0.62 0.58 0.52"}, {"nucleus": "²⁹Si", "count": 2, "place_Å": "-0.87 -3.65 -2.13", "from_the_nearest_atom_with_the_most_spin_Å": 3.22, "neighbours": "4 Si at 2.33 to 2.41 Å", "spin_on_each_atom": {"HSE06": 0.019, "DD-PBE0": 0.019, "r²SCAN": 0.017, "PBEsol": 0.019, "PBEsol on the mesh": 0.02}, "spin_in_its_sphere_in_HSE06": {"s": 0.002, "d": 0.003}, "isotropic_a_MHz": {"HSE06": -21.0, "DD-PBE0": -19.1, "r²SCAN": -21.5, "PBEsol": -17.2, "PBEsol on the mesh": -16.5}, "axial_b_MHz": {"HSE06": -0.85, "DD-PBE0": -0.76, "r²SCAN": -0.89, "PBEsol": -0.64, "PBEsol on the mesh": -0.69}, "principal_values_in_HSE06_MHz": [-22.7, -20.8, -19.4]}], "agreement_between_methods": {"about": "Each is against HSE06. The overlap is 1 − Σ|s − s′|/Σ(|s| + |s′|) over all atoms, and is 1 where their spins are the same. The counts and the mean are over the shells above that have a principal value of 5 MHz or more in HSE06, and the mean is of the changes' sizes, in the principal value whose axis lies nearest to that of HSE06's largest.", "DD-PBE0": {"overlap_of_the_atoms'_spins": 0.94, "shells_with_the_same_sign_of_a": "8 of 8", "same_strongest_shell": true, "mean_change_in_the_largest_principal_value_percent": 10}, "r²SCAN": {"overlap_of_the_atoms'_spins": 0.96, "shells_with_the_same_sign_of_a": "8 of 8", "same_strongest_shell": true, "mean_change_in_the_largest_principal_value_percent": 13}, "PBEsol": {"overlap_of_the_atoms'_spins": 0.88, "shells_with_the_same_sign_of_a": "8 of 8", "same_strongest_shell": true, "mean_change_in_the_largest_principal_value_percent": 18}}, "host_crystal": {"space_group": "Fd-3m", "primitive_cell_Å": ["0.0000 2.7221 -2.7221", "-2.7221 -2.7221 0.0000", "0.0000 2.7221 2.7221"], "supercell_matrix": [[-3, -6, -3], [-3, 0, 3], [-3, 0, -3]], "nearest_image_Å": 16.3}, "run_times": ["a rough start in PBEsol or PBEsol+U, an HSE06 relaxation, and the couplings in HSE06 and then in the three other methods, and in PBEsol on a mesh, in VASP (217 atoms): 7,499 s on 32 vCPUs (Intel Xeon)."]}